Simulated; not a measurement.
{"conductor": "NiAl (CsCl type)", "boundary": "Σ3 (111)[1-10] symmetric tilt boundary", "disorientation_deg": 60.0, "guest": "Ta in place of Al", "series": ["The resistance that guests add to the Σ3 (111)[1-10] symmetric tilt boundary of NiAl (CsCl type)", "The resistance that Ta adds to conductors' grain boundaries"], "method": "Landauer transmission at zero bias between two semi-infinite perfect crystals, from plane-wave PAW DFT in our DFT code, in r²SCAN, PBEsol and LAK (the meta-GGA of Lebeda, Aschebrock and Kümmel), all on one structure. The junction's potential comes from a slab of 61 atoms, with about 15 Å or more of each crystal, k-points that span 38 Å or more, a Gaussian smearing of 0.1 eV and no search for lower electronic states. Each crystal's potential comes from a bulk run of its own. The plane waves fade out smoothly around 480 eV in r²SCAN, 360 eV in PBEsol and 570 eV in LAK. The conductance per area, G, is averaged over the electrons' energies at 300 K, with the atoms at rest, and is summed over 1,651 inequivalent k-points in r²SCAN, which the program refined. With G₁ and G₂ the perfect crystals' ballistic conductances, the specific resistance is 1/G − (1/G₁ + 1/G₂)/2, a formula that takes the arriving electrons' directions to be randomised. 1 fΩ m² is 10⁻¹⁵ Ω m². Those sizes and methods are of the cell with 7.04 guests per nm². The clean boundary has the same cutoffs, in its own repeat.", "structure_found_by": "The clean boundary is flat, ordered and at 0 K. 665 trials on interatomic potentials, ranked by the learned potential PET-MAD, proposed its forms, at the crystal's own composition. r²SCAN relaxed the best in a periodic bicrystal, whose boundaries are about 14 Å apart, and this is the lowest that ended soundly, or the simplest that ties with it. It was then set between two perfect crystals at r²SCAN's lattice, which were held at the offset of that bicrystal's grains, and r²SCAN relaxed the 21 Å between them again, in a slab with about 7 Å or more of each. At 1.76 guests per nm², a learned potential proposed the guest's sites, r²SCAN relaxed 3 of them, and the lowest sound one was taken. Each denser cell starts from that site in a smaller repeat, with no new search, so it needn't be the lowest form at its coverage, and whether it would form wasn't calculated. Every cell was relaxed as a bicrystal with guests at one of its two boundaries, whose grains could part and slide, and then between perfect crystals as the clean one was. The guests are an ordered array, and not a random one. The dilute guest had no moment over 0.1 μB, so no cell has spin.", "tests": "On 15 ordered grain boundaries in 11 conductors, 25 Å of each crystal in the slab changed the resistance by at most 0.5%. Relaxing a region about 10 Å thicker around each of those boundaries changed its resistance by at most 2%. As a second code, SIESTA with TBtrans repeated 200 of our smaller ordered boundaries in PBEsol, on the same structures and by the same formula. Of those, 95 had a guest, and 183 were drawn at random. It gave no result on 2 more. Our DFT code's whole resistance differed from SIESTA's by a median 1.3%, and by at most 20%. In seven null tests, in which the guest was the host's own atom in a shaken supercell, the resistance came within 1.5% of the clean boundary's, and our margin for a real change is twice that. Without the refined run, what the guests add in the main method moved by a median 0.2% of the clean boundary's resistance, and by at most 3%, in 51 cells of 19 cases. A null test at copper's coherent twin was then 3.6% off, so without that run the margin is 7% at a boundary that reflects under a tenth.", "lab_check": "We found no usable measurement of what a known amount of an impurity adds to a boundary's resistance. On elemental metals' clean boundaries this method missed its lab check, as in earlier studies, since real polycrystals resisted up to several times as much.", "the_dilute_site": {"about": "In r²SCAN, PBEsol and RPBE, on r²SCAN's structures, scaled to each method's lattice, at a fixed length and at 0 K. A negative energy favours the boundary over the guest's lowest such site in the bulk. In 20 tests, twice the area moved such an energy by about 0.04 eV on average (3 to 6% of the mean size), and by 0.2 eV at most. The lab check above isn't of these energies.", "sort": "in place of Al", "distance_from_the_boundary's_plane_A": 0.0, "segregation_energy_eV": {"r²SCAN": -0.72, "PBEsol": -0.66, "RPBE": -0.59}}, "by_coverage": [{"guests_per_nm2": 1.76, "guests'_spacing_along_their_rows_and_between_those_A": [8.1, 7.0], "doubts": ["Some of these results are doubtful; see the notes after them."], "results": {"r²SCAN": {"specific_resistance_fOhm_m2": 1.24, "conductance_per_fOhm_m2": 0.4626, "perfect_crystal's_ballistic_conductance_per_fOhm_m2": 1.08, "percent_of_channels_reflected": 57.2, "program's_estimate_of_the_k_sum's_error_in_the_conductance_percent": 0.8}, "PBEsol": {"specific_resistance_fOhm_m2": 1.23, "conductance_per_fOhm_m2": 0.4655, "perfect_crystal's_ballistic_conductance_per_fOhm_m2": 1.08, "percent_of_channels_reflected": 57.1, "program's_estimate_of_the_k_sum's_error_in_the_conductance_percent": 0.8}, "LAK": {"specific_resistance_fOhm_m2": 1.25, "conductance_per_fOhm_m2": 0.4604, "perfect_crystal's_ballistic_conductance_per_fOhm_m2": 1.08, "percent_of_channels_reflected": 57.3, "program's_estimate_of_the_k_sum's_error_in_the_conductance_percent": 0.7}}, "clean_boundary's_specific_resistance_fOhm_m2": {"r²SCAN": 0.7, "PBEsol": 0.679, "LAK": 0.718}, "added_resistance_fOhm_m2": {"r²SCAN": 0.537, "PBEsol": 0.547, "LAK": 0.528}, "added_as_percent_of_the_clean": {"r²SCAN": 77, "PBEsol": 80, "LAK": 73}, "agreement": "All 3 methods with a value have it raise the resistance, by 73% to 80%.", "in_r²SCAN": {"guest's_neighbours_within_1.25_times_its_shortest_bonds_A": {"Ni": [2.6, 2.6, 2.6, 2.6, 2.6, 2.6, 2.62, 2.63], "Al": [2.97, 2.97, 2.97, 2.97, 2.97, 2.97]}, "widening_over_the_clean_boundary_A": 0.06, "grains'_slide_from_the_start_A": 0.0, "largest_change_in_a_distance_under_3.5_A_from_the_start_A": 0.01, "guest's_Bader_charge_e": 1.25}, "notes_on_the_results": {"doubts": ["In r²SCAN and PBEsol and LAK this cell or the clean one lacks the second, refined self-consistent run, so their difference is less sure."]}}, {"guests_per_nm2": 3.52, "guests'_spacing_along_their_rows_and_between_those_A": [4.0, 7.0], "doubts": ["Some of these results are doubtful; see the notes after them."], "results": {"r²SCAN": {"specific_resistance_fOhm_m2": 1.55, "conductance_per_fOhm_m2": 0.4045, "perfect_crystal's_ballistic_conductance_per_fOhm_m2": 1.08, "percent_of_channels_reflected": 62.5, "program's_estimate_of_the_k_sum's_error_in_the_conductance_percent": 0.7}, "PBEsol": {"specific_resistance_fOhm_m2": 1.5, "conductance_per_fOhm_m2": 0.413, "perfect_crystal's_ballistic_conductance_per_fOhm_m2": 1.08, "percent_of_channels_reflected": 61.9, "program's_estimate_of_the_k_sum's_error_in_the_conductance_percent": 0.7}, "LAK": {"specific_resistance_fOhm_m2": 1.6, "conductance_per_fOhm_m2": 0.3961, "perfect_crystal's_ballistic_conductance_per_fOhm_m2": 1.08, "percent_of_channels_reflected": 63.3, "program's_estimate_of_the_k_sum's_error_in_the_conductance_percent": 0.7}}, "clean_boundary's_specific_resistance_fOhm_m2": {"r²SCAN": 0.7, "PBEsol": 0.679, "LAK": 0.718}, "added_resistance_fOhm_m2": {"r²SCAN": 0.846, "PBEsol": 0.819, "LAK": 0.88}, "added_as_percent_of_the_clean": {"r²SCAN": 121, "PBEsol": 121, "LAK": 123}, "agreement": "All 3 methods with a value have it raise the resistance, by 121% to 123%.", "in_r²SCAN": {"guest's_neighbours_within_1.25_times_its_shortest_bonds_A": {"Ni": [2.59, 2.59, 2.63, 2.63, 2.63, 2.63, 2.65, 2.65], "Al": [2.98, 2.98, 2.98, 2.98, 2.99, 2.99]}, "widening_over_the_clean_boundary_A": 0.13, "grains'_slide_from_the_start_A": 0.0, "largest_change_in_a_distance_under_3.5_A_from_the_start_A": 0.11, "guest's_Bader_charge_e": 1.26}, "notes_on_the_results": {"doubts": ["In r²SCAN and PBEsol and LAK this cell or the clean one lacks the second, refined self-consistent run, so their difference is less sure."]}}, {"guests_per_nm2": 7.04, "guests'_spacing_along_their_rows_and_between_those_A": [4.0, 3.5], "doubts": ["Some of these results are doubtful; see the notes after them."], "results": {"r²SCAN": {"specific_resistance_fOhm_m2": 2.61, "conductance_per_fOhm_m2": 0.2827, "perfect_crystal's_ballistic_conductance_per_fOhm_m2": 1.08, "percent_of_channels_reflected": 73.8, "program's_estimate_of_the_k_sum's_error_in_the_conductance_percent": 0.8}, "PBEsol": {"specific_resistance_fOhm_m2": 2.41, "conductance_per_fOhm_m2": 0.2997, "perfect_crystal's_ballistic_conductance_per_fOhm_m2": 1.08, "percent_of_channels_reflected": 72.3, "program's_estimate_of_the_k_sum's_error_in_the_conductance_percent": 0.9}, "LAK": {"specific_resistance_fOhm_m2": 2.72, "conductance_per_fOhm_m2": 0.2741, "perfect_crystal's_ballistic_conductance_per_fOhm_m2": 1.08, "percent_of_channels_reflected": 74.6, "program's_estimate_of_the_k_sum's_error_in_the_conductance_percent": 0.8}}, "clean_boundary's_specific_resistance_fOhm_m2": {"r²SCAN": 0.7, "PBEsol": 0.679, "LAK": 0.718}, "added_resistance_fOhm_m2": {"r²SCAN": 1.91, "PBEsol": 1.73, "LAK": 2.0}, "added_as_percent_of_the_clean": {"r²SCAN": 273, "PBEsol": 255, "LAK": 279}, "agreement": "All 3 methods with a value have it raise the resistance, by 255% to 279%.", "in_r²SCAN": {"guest's_neighbours_within_1.25_times_its_shortest_bonds_A": {"Ni": [2.63, 2.63, 2.63, 2.63, 2.63, 2.63, 2.68, 2.68], "Al": [2.99, 2.99, 2.99, 2.99, 2.99, 3.0]}, "widening_over_the_clean_boundary_A": 0.22, "grains'_slide_from_the_start_A": 0.01, "largest_change_in_a_distance_under_3.5_A_from_the_start_A": 0.18, "guest's_Bader_charge_e": 1.29}, "notes_on_the_results": {"doubts": ["In r²SCAN and PBEsol and LAK this cell or the clean one lacks the second, refined self-consistent run, so their difference is less sure."]}}], "the_boundary": {"about": "In r²SCAN, for the clean boundary in the periodic bicrystal. A bond joins unlike atoms within 3.1 Å. An atom is disturbed if its neighbours lie, as a root mean square, over a tenth of the shortest bond from their places in either grain.", "lattice_constants_A": [2.864, 2.864, 2.864], "energy_J_m2": 0.834, "excess_volume_A3_per_A2": 0.34, "repeat's_area_A2": 14.2, "the_boundary's_plane_is": "a mirror", "disturbed_atoms_per_nm2": 35.2, "net_bonds_missing_per_nm2": 14.1, "shortest_distances_A": {"bicrystal": {"Al–Al": 2.83, "Al–Ni": 2.34, "Ni–Ni": 2.36}, "bulk": {"Al–Al": 2.86, "Al–Ni": 2.48, "Ni–Ni": 2.86}}}, "structure_at_7.04_guests_per_nm2": {"guest's_place_among_the_atoms_between_counted_from_0": 12, "repeat_in_the_plane_A": [[4.05, 0.0, 0.0], [2.025, 3.5074, 0.0]], "lower_crystal": {"fills_the_heights_below_A": 3.067, "vectors_A": [[-2.025, 3.5074, 0.0], [-4.05, 0.0, 0.0], [-2.025, 1.1691, 1.6534]], "atoms_A": [["Ni", 3.041, 1.758, 4.307], ["Al", 3.041, 1.758, 6.787]]}, "atoms_between_A": [["Al", 5.065, 2.927, 3.478], ["Ni", 3.04, 1.758, 4.31], ["Al", 1.015, 0.589, 5.129], ["Ni", 5.065, 2.927, 5.96], ["Al", 3.04, 1.758, 6.789], ["Ni", 1.015, 0.589, 7.594], ["Al", 5.065, 2.927, 8.457], ["Ni", 3.04, 1.758, 9.26], ["Al", 1.015, 0.589, 10.071], ["Ni", 5.065, 2.927, 10.997], ["Al", 3.041, 1.758, 11.805], ["Ni", 1.016, 0.589, 12.462], ["Ta", 5.066, 2.928, 13.676], ["Ni", 1.016, 0.589, 14.889], ["Al", 3.041, 1.758, 15.547], ["Ni", 5.066, 2.928, 16.354], ["Al", 1.016, 0.589, 17.28], ["Ni", 3.041, 1.758, 18.091], ["Al", 5.065, 2.928, 18.894], ["Ni", 1.015, 0.589, 19.757], ["Al", 3.041, 1.758, 20.563], ["Ni", 5.066, 2.928, 21.392], ["Al", 1.016, 0.589, 22.222], ["Ni", 3.041, 1.758, 23.041], ["Al", 5.066, 2.928, 23.873]], "upper_crystal": {"fills_the_heights_above_A": 24.284, "vectors_A": [[2.025, -3.5074, 0.0], [4.05, 0.0, 0.0], [2.025, -1.1691, 1.6534]], "atoms_A": [["Ni", 3.041, 1.759, 18.084], ["Al", 3.041, 1.759, 20.564]]}}, "run_times": ["r²SCAN relaxation between two leads, in our DFT code, 2 runs (41 atoms): 14 to 206 s each on 16 vCPUs (AMD EPYC, Intel Xeon).", "r²SCAN relaxation of a bicrystal and its third vector, in our DFT code (128 atoms): 14 s on one H100.", "r²SCAN relaxation of a bicrystal and its third vector, in our DFT code (128 atoms): 12 s on 32 vCPUs (AMD EPYC).", "r²SCAN relaxation between two leads, in our DFT code, 2 runs (82 to 160 atoms): 89 to 139 s each on 32 vCPUs (AMD EPYC, Intel Xeon).", "r²SCAN transmission in our DFT code, 2 runs (122 to 240 atoms): 1,258 to 3,874 s each on 32 vCPUs (AMD EPYC, Intel Xeon).", "PBEsol transmission in our DFT code, 2 runs (122 to 240 atoms): 881 to 3,872 s each on 32 vCPUs (AMD EPYC).", "LAK transmission in our DFT code (240 atoms): 6,514 s on 32 vCPUs (AMD EPYC).", "r²SCAN transmission in our DFT code, 2 runs (61 atoms): 159 to 2,271 s each on 16 vCPUs (Intel Xeon, Intel Xeon 6975P-C).", "PBEsol transmission in our DFT code, 2 runs (61 atoms): 201 to 1,811 s each on 16 vCPUs (Intel Xeon).", "LAK transmission in our DFT code, 2 runs (61 atoms): 148 to 2,996 s each on 16 vCPUs (AMD EPYC, Intel Xeon).", "r²SCAN relaxation of a bicrystal and its third vector, in our DFT code, 4 runs (32 to 64 atoms): 16 to 169 s each on 16 vCPUs (Intel Xeon).", "LAK transmission in our DFT code (122 atoms): 193 s on one H100."]}